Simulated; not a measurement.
{"layers_of": "SiH", "formula": "SiH", "series": "Only the coverage changes.", "face": "TiSi(210)", "about": "Part of a network of reactions for the thermal atomic layer deposition of TiSi on itself. The slab was cut from the crystal at rev-vdW-DF2's lattice (a = 6.520, b = 3.632, c = 4.994 Å), and is 8.2 Å thick, with its lowest 56% of atoms held and Si outermost. In rev-vdW-DF2 it had the lowest surface energy of 38 endings of 9 low-index faces that aren't polar, each in its smallest cell, at chemical potentials midway between those of the film's equilibria with its two neighbouring solids. In rev-vdW-DF2's tests of this slab with Cl, CO and an adatom, a finer k-mesh than the energies' moved an energy of adsorption by up to 0.005 eV (0.3%), a wider cell (where the site was the same) by 0.006 eV (0.4%), and more held layers by 0.03 eV (1.6%), where the percentages are of those energies' mean size.", "method": "Plane-wave PAW DFT in our DFT code. rev-vdW-DF2 made the structures and vibrations, from starts that learned potentials proposed, and r²SCAN+rVV10, optB88-vdW and RPBE are single points on those structures. optB88-vdW is close kin to rev-vdW-DF2, so their agreement shows little. RPBE has no dispersion, so it binds large fragments too weakly, to the slab and to each other. A star marks what is adsorbed. Energies are electronic, with no zero-point energy unless they say so. PET-MAD ran with D3 dispersion. The slab is Ti32Si32, with its lowest 36 atoms held, in a cell of 0.97 nm² by 25 Å, with a dipole correction. Its k-mesh is 2×2 shifted for structures and 3×3 shifted for energies, which are extrapolated from a Gaussian smearing of 0.2 eV. Each energy had a search for lower electronic states. rev-vdW-DF2's also tested for a magnet, and the other methods have spin only where it found one. Each layer is the lowest that was found with every copy whole and touching the slab, and with no atom of the slab over about 1.8 Å from its site. It has to repeat with the cell, so an order that doesn't fit is missed. Copies may not come within bonding distance, of about 1.25 single bonds, except by metal, Si or B atoms, or as bare P. Nothing here tests a layer against breaking up, or against a compound of the film.", "known_errors": ["Against 9 binding energies of H, O and small molecules on Ru, Rh and Ir, derived from measurements, the mean absolute error was 0.33 eV (29% of the mean size) in rev-vdW-DF2, 0.49 (43%) in r²SCAN+rVV10, 0.33 (29%) in optB88-vdW and 0.29 (25%) in RPBE. In rev-vdW-DF2, all of them were too strong. RPBE's error is mostly that of NH₃ and two alkanes, which it binds too weakly or not at all. In rev-vdW-DF2, 7 differences between them of over 0.2 eV (0.61 on average) were 25% off, and 100% had the right sign. So rev-vdW-DF2 missed our pass mark (0.2 eV and 25%, with differences under 50% off and 85% right in sign). Trends between faces are barely tested. No measured case had a halogen, a precursor or a large ligand, or was on Mo or a compound.", "Against the 7 densest layers seen in vacuum on Ru and Rh, the mean absolute error was 0.10 of a layer (17% of the mean size) in rev-vdW-DF2, 0.14 (23%) in r²SCAN+rVV10, 0.10 (17%) in optB88-vdW and 0.08 (14%) in RPBE. Ours end where one more molecule binds by under 30 kT, partly at assumed temperatures, and Cl's and Br's were 56% and 31% too dense in rev-vdW-DF2, though slow sticking may limit the measured ones. Against 2 measured falls of binding with coverage on Ru, the mean absolute error was 0.18 eV (41% of the mean size) in rev-vdW-DF2, 0.15 (34%) in r²SCAN+rVV10, 0.18 (40%) in optB88-vdW and 0.07 (16%) in RPBE. So rev-vdW-DF2 met our pass mark (20% in the layers, and 0.2 eV and 50% in the falls). No measured case was of a large ligand, or on Mo or a compound.", "For 42 random fragments and faces, a search twice as long from another seed differed by 0.010 eV a copy on average over 216 counts (4% of their mean change with coverage), and 0.24 at worst, where no atom of the slab had moved by over 0.8 Å. Where one had, it was 0.037 eV a copy on average over 69 counts (11% of their mean change with coverage), and 0.23 at worst.", "In 54 random cases with no spin in the narrower cells, VASP's r²SCAN+rVV10 gave the changes in a copy's mean energy with coverage within 0.011 eV of this program's on average (2.4% of their mean size), and 0.05 eV at worst."], "search": "At each count the learned potential PET-MAD began 64 to 112 relaxations, of ordered and random arrangements and of changes to the lowest. Another learned potential also ranked the lowest, with short anneals. DFT relaxed up to 5 of each count, and a lower one may exist.", "reaction": "SiH4(g) → SiH* + 1.5 H2(g)", "how_to_read": "A further copy's energy is the mean for those added since the row before. Structures have z from the clean slab's highest atom. Distances between copies leave out H. Only the last listed copy vibrates, with everything else still, and it needn't be a typical one.", "clean_face_in_rev-vdW-DF2": {"sides_Å": [[10.96, 0.0], [-4.55, 8.89]], "repeats_of_its_smallest_cell": 2, "work_function_eV": 4.59, "highest_atoms_Å": "Si 6.18 3.92 -0.66; Si 3.90 8.36 -0.66; Si 1.31 2.72 -0.66; Si -0.97 7.17 -0.66; Ti 3.59 3.91 -0.83; Ti 1.31 8.36 -0.83; Ti -0.22 0.63 -0.83; Ti -2.49 5.07 -0.83; Ti 5.59 6.35 -0.42; Ti 7.86 1.90 -0.42; Ti 0.66 5.27 -0.41; Ti 2.94 0.82 -0.42; Si 2.96 6.28 0.00; Si 5.24 1.83 0.00; Si -0.94 3.18 0.00; Si -3.21 7.63 0.00"}, "layers": [{"copies": 1, "per_nm²": 1.0, "in_rev-vdW-DF2": {"copies_by_their_bonds": {"H to 1 Ti; Si to 1 Si and 2 Ti": 1}, "bonds_to_the_slab_Å": {"H–Ti": "1.98", "Si–Si": "2.45", "Si–Ti": "2.57 to 2.65"}, "mean_bader_charge_e": -0.37, "work_function_eV": 4.68, "largest_move_of_a_slab_atom_Å": 0.11, "the_last_copy's_wavenumbers_cm-1": "126 194 247 484 943 1694", "structure_Å": "Si -1.27 1.29 1.43; H -2.84 1.46 1.53"}}, {"copies": 4, "per_nm²": 4.1, "mean_of_all_copies_eV": {"rev-vdW-DF2": -0.47, "r²SCAN+rVV10": -0.43, "optB88-vdW": -0.35, "RPBE": -0.16}, "in_rev-vdW-DF2": {"copies_by_their_bonds": {"Si to 1 Si and 2 Ti": 3, "Si to 1 Si and 1 Ti": 1}, "bonds_to_the_slab_Å": {"Si–Si": "2.38 to 2.88", "Si–Ti": "2.56 to 2.80"}, "to_the_nearest_other_copy_Å": "2.39 to 2.44", "contacts_of_bonding_length_between_copies": {"Si–Si": 4}, "mean_bader_charge_e": -0.2, "work_function_eV": 4.44, "largest_move_of_a_slab_atom_Å": 0.27, "the_last_copy_is_bonded": "Si to 1 Si and 2 Ti", "the_last_copy's_wavenumbers_cm-1": "243 261 306 515 596 2081"}}, {"copies": 6, "per_nm²": 6.2, "mean_of_all_copies_eV": {"rev-vdW-DF2": -0.47, "r²SCAN+rVV10": -0.42, "optB88-vdW": -0.33}, "in_rev-vdW-DF2": {"copies_by_their_bonds": {"Si to 1 Si and 2 Ti": 3, "Si to 1 Si and 3 Ti": 1, "Si to 2 Si and 2 Ti": 1, "Si to 1 Si and 1 Ti": 1}, "bonds_to_the_slab_Å": {"Si–Si": "2.50 to 2.88", "Si–Ti": "2.56 to 3.05"}, "to_the_nearest_other_copy_Å": "2.42 to 2.50", "contacts_of_bonding_length_between_copies": {"Si–Si": 7}, "mean_bader_charge_e": -0.22, "work_function_eV": 4.71, "largest_move_of_a_slab_atom_Å": 0.36, "the_last_copy_is_bonded": "Si to 1 Si and 1 Ti", "the_last_copy's_wavenumbers_cm-1": "238 272 290 558 590 2041", "structure_Å": "Si 0.10 7.51 1.38; H 0.84 7.70 2.68; Si -1.16 5.32 1.50; H -1.11 4.75 2.89; Si 7.43 6.08 1.59; H 7.01 5.40 2.87; Si 0.91 0.96 1.53; H 0.69 2.02 2.57; Si 5.56 8.18 1.41; H 4.52 8.54 2.45; Si -2.17 8.03 2.15; H -1.95 8.15 3.64"}}, {"copies": 8, "per_nm²": 8.2, "mean_of_all_copies_eV": {"rev-vdW-DF2": -0.46, "r²SCAN+rVV10": -0.41, "optB88-vdW": -0.33, "RPBE": -0.1}, "in_rev-vdW-DF2": {"copies_by_their_bonds": {"Si to 1 Si and 2 Ti": 4, "Si to 2 Si and 2 Ti": 2, "Si to 1 Si and 1 Ti": 2}, "bonds_to_the_slab_Å": {"Si–Si": "2.37 to 2.91", "Si–Ti": "2.51 to 2.90"}, "to_the_nearest_other_copy_Å": "2.34 to 2.70", "contacts_of_bonding_length_between_copies": {"Si–Si": 9}, "mean_bader_charge_e": -0.21, "work_function_eV": 4.6, "largest_move_of_a_slab_atom_Å": 0.33, "the_last_copy_is_bonded": "Si to 2 Si and 2 Ti", "the_last_copy's_wavenumbers_cm-1": "228 246 264 587 601 2040"}}, {"per_nm²": 10.3, "mean_of_all_copies_eV": {"r²SCAN+rVV10": -0.39, "optB88-vdW": -0.3, "RPBE": -0.06}, "in_rev-vdW-DF2": {"copies_by_their_bonds": {"Si to 1 Si and 2 Ti": 9, "Si to 1 Si and 1 Ti": 1}, "bonds_to_the_slab_Å": {"Si–Si": "2.43 to 2.90", "Si–Ti": "2.49 to 2.88"}, "to_the_nearest_other_copy_Å": "2.30 to 2.57", "contacts_of_bonding_length_between_copies": {"Si–Si": 9, "H–Si": 1}, "mean_bader_charge_e": -0.2, "work_function_eV": 4.5, "largest_move_of_a_slab_atom_Å": 0.3, "the_last_copy_is_bonded": "Si to 1 Si and 2 Ti", "the_last_copy's_wavenumbers_cm-1": "186 265 301 523 706 2037"}}, {"copies": 12, "per_nm²": 12.3, "mean_of_all_copies_eV": {"rev-vdW-DF2": -0.4, "r²SCAN+rVV10": -0.34, "optB88-vdW": -0.24, "RPBE": 0.0}, "in_rev-vdW-DF2": {"copies_by_their_bonds": {"Si to 1 Si and 2 Ti": 8, "Si to 1 Si and 1 Ti": 3, "Si to 2 Si and 2 Ti": 1}, "bonds_to_the_slab_Å": {"Si–Si": "2.43 to 2.92", "Si–Ti": "2.48 to 2.92"}, "to_the_nearest_other_copy_Å": "2.33 to 2.48", "contacts_of_bonding_length_between_copies": {"Si–Si": 16}, "mean_bader_charge_e": -0.2, "work_function_eV": 4.56, "largest_move_of_a_slab_atom_Å": 0.33, "the_last_copy_is_bonded": "Si to 1 Si and 1 Ti", "the_last_copy's_wavenumbers_cm-1": "255 287 323 536 605 2125"}}, {"copies": 14, "per_nm²": 14.4, "mean_of_all_copies_eV": {"rev-vdW-DF2": -0.24, "r²SCAN+rVV10": -0.19, "optB88-vdW": -0.08, "RPBE": 0.15}, "in_rev-vdW-DF2": {"copies_by_their_bonds": {"Si to 1 Si and 2 Ti": 8, "Si to 1 Si and 1 Ti": 3, "Si to 2 Si and 2 Ti": 2, "Si to 1 Ti": 1}, "bonds_to_the_slab_Å": {"Si–Si": "2.36 to 2.91", "Si–Ti": "2.47 to 2.94"}, "to_the_nearest_other_copy_Å": "2.31 to 2.44", "contacts_of_bonding_length_between_copies": {"Si–Si": 24}, "mean_bader_charge_e": -0.19, "work_function_eV": 4.45, "largest_move_of_a_slab_atom_Å": 0.34, "the_last_copy_is_bonded": "Si to 1 Si and 1 Ti", "the_last_copy's_wavenumbers_cm-1": "246 263 362 522 691 2101", "structure_Å": "Si 3.28 2.30 1.49; H 3.57 2.15 2.96; Si 7.53 6.19 1.68; H 7.74 6.95 2.96; Si 4.19 7.26 1.94; H 4.06 7.03 3.42; Si 8.11 3.77 1.66; H 8.81 3.65 2.98; Si 2.48 4.47 1.53; H 3.04 5.04 2.81; Si 1.36 6.96 1.55; H 1.38 6.82 3.05; Si 7.14 0.17 1.55; H 6.78 0.32 3.00; Si 1.09 1.00 1.43; H 1.23 0.23 2.72; Si 9.53 0.59 1.42; H 9.66 1.14 2.83; Si -0.95 6.04 1.60; H -0.92 5.58 3.03; Si -0.66 8.41 1.51; H -0.33 8.94 2.90; Si 0.55 3.26 2.01; H 0.11 3.58 3.41; Si 5.58 4.95 2.08; H 5.55 5.22 3.56; Si 6.06 2.69 2.03; H 6.11 2.25 3.46"}}, {"per_nm²": 15.4, "mean_of_all_copies_eV": {"r²SCAN+rVV10": -0.08, "optB88-vdW": 0.03, "RPBE": 0.26}, "in_rev-vdW-DF2": {"copies_by_their_bonds": {"Si to 1 Si and 2 Ti": 8, "Si to 1 Si and 1 Ti": 4, "Si to 2 Si and 2 Ti": 2, "Si to 1 Ti": 1}, "bonds_to_the_slab_Å": {"Si–Si": "2.40 to 2.92", "Si–Ti": "2.46 to 2.90"}, "to_the_nearest_other_copy_Å": "2.30 to 2.45", "contacts_of_bonding_length_between_copies": {"Si–Si": 27}, "mean_bader_charge_e": -0.18, "work_function_eV": 4.48, "largest_move_of_a_slab_atom_Å": 0.46, "the_last_copy_is_bonded": "Si to 1 Si and 1 Ti", "the_last_copy's_wavenumbers_cm-1": "201 291 338 575 644 2007"}}, {"copies": 16, "per_nm²": 16.4, "mean_of_all_copies_eV": {"rev-vdW-DF2": -0.04, "r²SCAN+rVV10": 0.03, "RPBE": 0.34}, "in_rev-vdW-DF2": {"copies_by_their_bonds": {"Si to 1 Si and 2 Ti": 12, "Si to 1 Si and 1 Ti": 4}, "bonds_to_the_slab_Å": {"Si–Si": "2.69 to 2.92", "Si–Ti": "2.55 to 2.89"}, "to_the_nearest_other_copy_Å": "2.37 to 2.39", "contacts_of_bonding_length_between_copies": {"Si–Si": 40}, "mean_bader_charge_e": -0.18, "work_function_eV": 4.87, "largest_move_of_a_slab_atom_Å": 0.58, "the_last_copy_is_bonded": "Si to 1 Si and 1 Ti", "the_last_copy's_wavenumbers_cm-1": "223 254 313 638 675 2048"}}], "denser_layers": "With 17 copies PET-MAD's relaxations left no such layer: a copy broke up (31 starts); a copy rose out of contact with the slab (1 start). DFT didn't try that count. So the last row is where the search ended, and a real layer may saturate before or after it.", "run_times": ["a search for a fragment's layers with the learned potential PET-MAD (104 atoms): 2,424 s on 16 vCPUs (AMD EPYC).", "anneals by molecular dynamics, and relaxations with a learned potential, and not DFT, 9 runs (66 to 96 atoms): 101 to 136 s each on one shared H100.", "relaxations with a learned potential, and not DFT, 9 runs (66 to 96 atoms): 1 to 2 s each on one shared H100.", "rev-vdW-DF2 relaxation of a slab in our DFT code, 37 runs (64 to 96 atoms): 32 to 314 s each on 16 vCPUs (AMD EPYC, Intel Xeon).", "rev-vdW-DF2 single point on a slab in our DFT code, with a search for lower electronic states, 11 runs (64 to 96 atoms): 60 to 654 s each on 16 vCPUs (AMD EPYC, Intel Xeon).", "r²SCAN+rVV10 single point on a slab in our DFT code, with a search for lower electronic states, 10 runs (64 to 96 atoms): 95 to 346 s each on 16 vCPUs (AMD EPYC, Intel Xeon).", "optB88-vdW single point on a slab in our DFT code, with a search for lower electronic states, 10 runs (64 to 96 atoms): 31 to 90 s each on 16 vCPUs (AMD EPYC, Intel Xeon).", "RPBE single point on a slab in our DFT code, with a search for lower electronic states, 10 runs (64 to 96 atoms): 24 to 80 s each on 16 vCPUs (AMD EPYC, Intel Xeon).", "rev-vdW-DF2 force constants of an adsorbate by finite differences in our DFT code, 9 runs (66 to 96 atoms): 96 to 350 s each on 16 vCPUs (AMD EPYC, Intel Xeon)."]}